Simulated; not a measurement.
{"formula": "WMnIr2", "space_group": "P4/mmm", "property": "Bader charges", "method": {"name": "r²SCAN, with Bader's analysis of the density", "program": "our DFT code", "known_error": "In our tests on over 100 crystals, our DFT code's and VASP's mean charges of an element differed by 0.01 e in the median, and by about 0.3 e at most, in perchlorates, where our DFT code's match a calculation with all the electrons."}, "notes": ["A Bader charge is not an oxidation state: in a salt it's usually smaller, and in an alloy it also counts how the atoms share the space.", "Our own script averages the atoms' charges, and gives any maximum of the density on a bond between two like atoms of a non-metal or metalloid to those atoms.", "Electrons between the atoms, as in an electride, count as an atom's unless the density has a maximum there.", "The values leave out spin–orbit coupling.", "The remaining notes are on the crystal's structure and ground state.", "r²SCAN can give a metal moments that are too large, or that the real one lacks, and can choose the wrong order."], "values": {"mean_charges_e": {"W": 1.0, "Mn": 0.7, "Ir": -0.85}, "mean_basin_volumes_Å3": {"W": 13.1, "Mn": 9.7, "Ir": 16.8}}, "structure": {"cell": {"a": 3.857, "c": 3.782}, "sites": [["W", "1a", 0, 0, 0], ["Mn", "1c", 0.5, 0.5, 0], ["Ir", "2e", 0, 0.5, 0.5]], "relaxed_in": "r²SCAN", "starting_structure": "a calculated one from the Alexandria database"}, "ground_state": {"method": "r²SCAN", "program": "our DFT code", "energy_above_hull_meV_per_atom": 122, "magnetic_order": "ferrimagnetic"}, "run_times": {"this_property": ["Our DFT code, r²SCAN single point with Bader charges (4 atoms, 3,456 k-points, spin-polarised): 88 s on 4 vCPUs (AMD EPYC)."]}}